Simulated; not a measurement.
{"formula": "Sr2PdZn2", "space_group": "C2/m", "property": "plasma frequency and Fermi velocity", "method": {"name": "r²SCAN", "program": "The DFT code and BoltzTraP2 26.3.1", "known_error": "In our tests on 28 metals, its plasma frequencies missed the measured ones by 13% in the median and were mostly too high, most of all in the magnets Fe and FeSn, at 1.7 and 2.6 times the measured."}, "notes": ["BoltzTraP2 interpolated the bands from 1713 irreducible k-points. The sums over the Fermi surface are at 300 K, without spin–orbit coupling. The plasma frequency is Drude's, unscreened. All electrons are taken to have one mean free path λ, which isn't calculated. Correlations that make electrons heavier are left out."], "values": {"plasma_frequency_eV": 3.38, "rms_fermi_velocity_1e5_m_per_s": 4.49, "resistivity_times_mean_free_path_1e-16_ohm_m2": 21.4, "lowest_plasma_frequency_eV": 2.84, "highest_plasma_frequency_eV": 3.91, "resistivity_times_mean_free_path_along_best_axis_1e-16_ohm_m2": 16.4, "resistivity_times_mean_free_path_along_worst_axis_1e-16_ohm_m2": 26.8}, "structure": {"cell": {"a": 11.403, "b": 4.429, "c": 11.43, "beta": 115.15}, "sites": [["Sr", "4i", 0.0005, 0, 0.3392], ["Sr", "4i", 0.1956, 0, 0.1199], ["Pd", "4i", 0.2936, 0, 0.6654], ["Zn", "4i", 0.315, 0, 0.4446], ["Zn", "4i", 0.4953, 0, 0.1148]], "relaxed_in": "r²SCAN", "starting_structure": "a calculated one from the Alexandria database"}, "ground_state": {"method": "r²SCAN", "program": "dft", "energy_above_hull_meV_per_atom": 8, "magnetic_order": "none"}, "notes_on_the_results": {"notes": ["The plasma frequency is 3.91 eV along b, 3.29 at 8° from c and 2.84 at 8° from the normal to the bc plane, with a root mean square of 3.38. On their own k-mesh, these sums have 0.56 states per eV and atom at the Fermi level.", "The resistivity times λ is 16.4 × 10⁻¹⁶ Ω m² along b, 23.8 along c and 26.8 normal to the bc plane, with a harmonic mean of 21.4."]}, "run_times": {"this_property": ["r²SCAN single point with band energies, 7 runs (10 atoms, 200 k-points): from 12 s (bands at 82 k-points) to 47 s (bands at 1,713 k-points) on 16 vCPUs (AMD EPYC), summing to 3.0 min.", "BoltzTraP2, band interpolation and Boltzmann transport, 4 runs (10 atoms, 8 bands): from 3 s (82 irreducible k-points) to 14 s (1,713 irreducible k-points) on 4 vCPUs (AMD EPYC), summing to 26 s.", "Together these used 50 vCPU-minutes."]}}